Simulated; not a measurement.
{"formula": "NiSc2SnO6", "space_group": "R3", "property": "Mössbauer parameters", "of": {"nucleus": "119Sn"}, "method": {"name": "r²SCAN", "program": "dft", "known_error": "In our tests its isomer shifts missed 27 measured ones by 0.12 mm/s on average, and its splittings were typically a quarter off, and too large for tin(II)."}, "notes": ["Those differ slightly, which adds to the error of any difference between the runs, and can by itself fail a check.", "The parameters are for atoms at rest. Velocities are for the γ ray of 23.87 keV. They are calculated without the U, on the structure and in the magnetic order that r²SCAN+U gave. The splitting has the sign of eQVzz, for the excited level's tabulated quadrupole moment Q of −132 mb (Stone, IAEA, INDC(NDS)-0833, 2021).", "The hyperfine field rests on the calculated magnetic order, leaves out its orbital and dipolar parts, and isn't given as a value. At Sb in Pd₂MnSb it was 15% too large (Phys. Rev. C 13, OSTI 7362589).", "The isomer shift is against CaSnO₃ or SnO₂, from the density at the nucleus by a straight line that is fitted to the measured shifts of 27 sites. How well it ranks similar crystals hasn't been tested.", "Spin–orbit coupling is left out, which can move the gradients at and beside Sn. In our tests it moved some heavy elements' by next to nothing, and Bi's in Bi₂Se₃ by over half.", "The gradients are those of the magnetic state, whose order, uneven filling of the orbitals or slight distortion can give a site a gradient or an asymmetry that the structure's symmetry forbids.", "The remaining notes are on the crystal's structure and ground state.", "In our tests on oxides of divalent Mn or Ni, the gap in r²SCAN with a U was mostly too narrow, by up to 1.8 eV.", "r²SCAN+U can choose the wrong magnetic order, or give one to a crystal that really has none."], "structure": {"cell": {"a": 5.283, "c": 14.205}, "sites": [["Ni", "3a", 0, 0, 0], ["Sc", "3a", 0, 0, 0.2093], ["Sc", "3a", 0, 0, 0.7071], ["Sn", "3a", 0, 0, 0.4995], ["O", "9b", 0.0036, 0.7041, 0.6002], ["O", "9b", 0.0086, 0.3076, 0.1015]], "relaxed_in": "r²SCAN+U (U = 2.4 eV on Ni)", "starting_structure": "a calculated one from the Alexandria database"}, "values": {"sites": {"Sn": {"isomer_shift_mm_per_s": 0.22, "quadrupole_splitting_mm_per_s": -0.19, "Vzz_1e21_V_per_m2": 2.26, "asymmetry": 0, "Vzz_axis": "along c", "contact_hyperfine_field_T": null}}}, "ground_state": {"method": "r²SCAN+U", "program": "dft", "energy_above_hull_meV_per_atom": 59, "magnetic_order": "antiferromagnetic"}, "notes_on_the_results": {"notes": ["At Sn the calculation gives a contact hyperfine field of size 4.2 T.", "By Löwdin's projections, Sn's valence shell holds 0.83 s and 1.52 p electrons, of which the p orbital along the axis of Vzz holds 0.51 electrons, and the two across it 0.51 each on average. These counts move charge from anions to cations, so they compare only between sites with like neighbours, and to about 0.03 electron. In our tests an imbalance of under 0.2 electron followed the gradient poorly. In a few test crystals an s electron was worth about +3.6 mm/s of shift, and a p electron −0.4."]}, "run_times": {"this_property": ["r²SCAN single point (20 atoms, 49 k-points, spin-polarised): 21 s on 4 vCPUs (AMD EPYC).", "r²SCAN single point (20 atoms, 196 k-points, spin-polarised): 17 s on 16 vCPUs (AMD EPYC).", "r²SCAN single point with electric field gradients (20 atoms, 196 k-points, spin-polarised): 31 s on 16 vCPUs (AMD EPYC).", "r²SCAN single point (20 atoms, 196 k-points, spin-polarised): 38 s on 16 vCPUs (AMD EPYC).", "Together these used 24 vCPU-minutes."]}}